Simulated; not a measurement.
{"formula": "PbTe", "space_group": "Fm-3m", "property": "sound speeds, the Debye temperature, and rough estimates of the thermal conductivity", "method": {"name": "Christoffel's equation for sound, starting from the crystal as relaxed in LDA", "program": "dft", "run_in": "LDA", "by_quantity": ["Debye temperature, longitudinal speed of sound, transverse speed of sound: LDA, from the elastic constants"], "in_general": "The elastic constants, from strained cells in the ground state's own method, give the speeds and the Debye temperature. Cahill's model gives the conductivity of a glass, and Slack's formula a rough one for the crystal, with no scattering calculated and the anharmonicity guessed from Poisson's ratio. In our test on 51 measured crystals, with r²SCAN's elastic constants, Slack's was typically off by a factor of 2.6, either way. The ground state's own program gives the stresses. Our own scripts fit the elastic constants to them, and apply the published formulas."}, "values": {"longitudinal_sound_speed_of_a_polycrystal_in_km/s": 3.21, "shear_sound_speed_of_a_polycrystal_in_km/s": 1.85, "Debye_mean_of_the_sound_speeds_in_km/s": 1.94, "highest_sound_speed_in_any_direction_in_km/s": 4.01, "lowest_sound_speed_in_any_direction_in_km/s": 1.36, "acoustic_impedance_of_a_polycrystal_in_MRayl": 27.5, "Debye_temperature_from_the_elastic_constants_in_K": 181, "least_lattice_thermal_conductivity_at_300_K_by_Cahill's_model_in_W/(m_K)": 0.37, "lattice_thermal_conductivity_at_300_K_by_Slack's_formula_in_W/(m_K)": 9.5}, "structure": {"cell": {"a": 6.38}, "sites": [["Pb", "4a", 0, 0, 0], ["Te", "4b", 0.5, 0.5, 0.5]], "relaxed_in": "LDA", "starting_structure": "a measured one from the Crystallography Open Database"}, "notes_on_the_results": {"notes": ["Sound, from the elastic constants by the DFT code's LDA: in a polycrystal 3.21 km/s lengthwise and 1.85 in shear, from a bulk modulus of 48.8 GPa, a shear modulus of 29.4 GPa and a density of 8.57 g/cm³. Its acoustic impedance is 27.5 MRayl.", "The three waves' speeds in km/s are 4.01, 1.36 and 1.36 along a. Over all directions they range from 1.36 to 4.01.", "Debye temperature: 181 K, from a mean speed of 1.94 km/s, which is over the single crystal's directions and weights the slowest waves most.", "Cahill's model gives 0.37 W/(m K) at 300 K for the conductivity that its lattice would have as a glass, which is roughly the least that it could have.", "Slack's formula gives 9.5 W/(m K) at 300 K, for 2 atoms in the primitive cell and a Grüneisen parameter of 1.50, which is only guessed from Poisson's ratio, 0.25. No scattering of phonons was calculated."]}, "run_times": {"this_calculation": ["LDA relaxation in a fixed cell for the elastic constants, 2 runs (2 atoms, 9×9×9 k-mesh, 1 step): 2 to 15 s each on 4 vCPUs (Intel Xeon)."]}}